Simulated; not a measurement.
{"formula": "ZrPTe", "space_group": "Immm", "property": "band gap", "method": {"name": "HSE06, without phonons or spin–orbit coupling, but for the values that name the coupling", "program": "dft", "known_error": "In our tests HSE06 closed several narrow gaps, of up to 0.3 eV, and an optical one of 0.75 eV. A zero can also be false where the real crystal has a lower symmetry."}, "notes": ["The calculation keeps the crystal's symmetry, so it could miss a gap that needs orbitals or charges to order, or atoms to pair."], "caution": "The crystal's structure or ground state is in some doubt; see the notes after the results.", "values": {"band_gap_eV": 0.0, "band_gap_with_spin_orbit_eV": 0.0}, "structure": {"cell": {"a": 3.687, "b": 5.722, "c": 13.287}, "sites": [["Zr", "4i", 0, 0, 0.3772], ["P", "4g", 0, 0.3063, 0], ["Te", "4j", 0.5, 0, 0.2013]], "relaxed_in": "r²SCAN", "starting_structure": "a calculated one from the Alexandria database"}, "ground_state": {"method": "r²SCAN", "program": "dft", "energy_above_hull_meV_per_atom": 19, "band_gap_eV": 0.0, "band_gap_with_spin_orbit_eV": 0.0, "magnetic_order": "none"}, "notes_on_the_results": {"notes": ["The valence and conduction bands overlap, by at least 0.11 eV.", "When HSE06 is made self-consistent with spin–orbit coupling, any gap is still under 0.05 eV.", "The remaining notes are on the crystal's structure and ground state.", "The ground state's bands, in r²SCAN, touch or overlap only slightly, and that functional can close a real gap."]}, "run_times": {"this_property": ["HSE06 single point with band energies (6 atoms, 135 k-points, bands at 10 k-points): 17 s on 16 vCPUs (AMD EPYC).", "HSE06+SOC single point with band energies (6 atoms, 135 k-points, bands at 3 k-points): 1.8 min on 16 vCPUs (AMD EPYC).", "Together these used 33 vCPU-minutes."]}}